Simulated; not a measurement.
{"material": "AlN with Ca on 12.5% of the cation sites and Hf on 12.5% of the cation sites, stress-free", "series": ["AlN with 6 X on cation sites and 6 Hf on cation sites, in a cell of 48 formula units, stress-free: the element X changes", "AlN with 6 Ca on cation sites and 6 X on cation sites, in a cell of 48 formula units, stress-free: the element X changes", "AlN with n Ca on cation sites and n Hf on cation sites, in a cell of 48 formula units, stress-free: the number n changes"], "method": "Plane-wave PAW DFT in our DFT code, with static nuclei, in a neutral periodic cell of 48 formula units, Al36Ca6Hf6N48. Structures were searched with the learned potential PET-MAD, which also proposed the steps, and relaxed on r²SCAN+rVV10's forces at the k-point (¼, ¼, ¼). Values in r²SCAN, PBEsol and LDA are each relaxed again in that functional, on its own lattice, and HSE06's are single points on the r²SCAN+rVV10 structures. Energies, gaps and charges are taken on four k-points that include Γ, after a search for lower electronic states, which also tries spin in the main method, and in the others if the gap is narrow. A gap is between the last filled and the first empty level there, a defect's included. The smooth cutoff is centred at 570 eV, or 510 eV in HSE06. The cell's size and c/a are free, and it keeps its hexagonal or cubic shape. The cations are in one fixed quasi-random arrangement. Coordinations are Hoppe's effective ones, with their weighted bond lengths. The layered structure is the wurtzite's own cell, relaxed with each column's mean buckling held at zero, so it needn't be a minimum. Rock salt and zinc blende have a quasi-random arrangement of their own. Two cells' levels are lined up by the mean electrostatic potential at their N atoms. There is no vibrational, surface or interface energy.", "known_errors": ["The checks against measurements give mean differences, for r²SCAN+rVV10 unless another method is named. Our marks were set beforehand. A value's is in brackets, and changes between compositions or stresses have to be within 50% of their size, with 80% going the right way.", "The lattice constant a, against AlScN and GaScN films: 0.8% off on 13 values (mark 1%); the changes are 31% off; 9 of 9 go the right way. This met our marks.", "The ratio c/a, against AlScN, AlBN, GaScN and ZnMgO films: 0.9% off on 20 values (mark 1.5%); the changes are 33% off; 12 of 12 go the right way. This met our marks.", "The HSE06 gap, against AlScN, AlBN, AlYN and ZnMgO films: 12% off on 13 values (mark 10%); the changes are 39% off; 7 of 8 go the right way. This missed our marks.", "The dopant's share past which rock salt is lower than wurtzite, against where it first appears in films: 33% off on 4 values (mark 25%). This missed our marks. It's 49% against 35 to 40% in AlScN, 37% against 58% in ZnMgO, and 19% against 30% in AlCrN.", "Other dopants weren't checked, nor the effects of vacancies or strain.", "VASP's r²SCAN+rVV10 differs by 1% on 7 energies (of 339 meV per formula unit on average).", "In undoped crystals, on 33 energies (of 350 meV per formula unit on average), the differences from the RPA are 3% for r²SCAN+rVV10, 5% for r²SCAN, 9% for PBEsol, 6% for LDA and 4% for HSE06.", "A doped cell's stress-free phases are searched twice, the second time harder. So a lower form may remain.", "Another quasi-random arrangement of the dopants changed 36 energies between phases by 5% on average, and 27 meV per formula unit at most."], "energy_over_the_wurtzite_phase_meV_per_formula_unit": {"layered hexagonal (held flat)": {"r²SCAN+rVV10": 164.3, "r²SCAN": 175.1, "PBEsol": 126.4, "LDA": 120.5, "HSE06": 163.4, "methods_agree_on_the_sign": "yes"}, "rock salt": {"r²SCAN+rVV10": 241.0, "r²SCAN": 285.8, "PBEsol": 155.4, "LDA": 138.9, "HSE06": 248.7, "methods_agree_on_the_sign": "yes"}, "zinc blende": {"r²SCAN+rVV10": 74.8, "r²SCAN": 74.5, "PBEsol": 69.4, "LDA": 71.2, "HSE06": 79.4, "methods_agree_on_the_sign": "yes"}}, "lowest_of_these": {"r²SCAN+rVV10": "wurtzite", "r²SCAN": "wurtzite", "PBEsol": "wurtzite", "LDA": "wurtzite", "HSE06": "wurtzite"}, "changes": {"from": "AlN, stress-free", "the layered hexagonal (held flat) phase's energy over the wurtzite phase's, in meV per formula unit": {"r²SCAN+rVV10": -53.1, "r²SCAN": -52.3, "PBEsol": -58.3, "LDA": -60.7, "HSE06": -52.5, "methods_agree_on_the_sign": "yes"}, "the rock salt phase's energy over the wurtzite phase's, in meV per formula unit": {"r²SCAN+rVV10": -59.9, "r²SCAN": -56.4, "PBEsol": -53.3, "LDA": -55.1, "HSE06": -41.7, "methods_agree_on_the_sign": "yes"}, "the zinc blende phase's energy over the wurtzite phase's, in meV per formula unit": {"r²SCAN+rVV10": 26.9, "r²SCAN": 26.2, "PBEsol": 24.9, "LDA": 26.1, "HSE06": 27.1, "methods_agree_on_the_sign": "yes"}, "the wurtzite phase's gap, in eV": {"r²SCAN+rVV10": -2.78, "r²SCAN": -2.77, "PBEsol": -2.35, "LDA": -2.7, "HSE06": -2.72, "methods_agree_on_the_sign": "yes"}, "the wurtzite phase's last filled and first empty levels, in eV": {"HSE06": [1.25, -1.47]}}, "phases": {"wurtzite": {"search": "PET-MAD relaxed 51 starts, of which 51 kept this phase, and r²SCAN+rVV10 refined 2.", "r²SCAN+rVV10": {"a_A": 3.257, "c_A": 5.075, "c_over_a": 1.558, "mean_u": 0.3896, "least_and_most_buckling_of_a_column_A": [0.21, 0.72], "volume_per_cation_site_A3": 23.31, "by_element": {"Al": {"coordination": 3.9, "bond_A": 1.905, "bader_charge_e": 2.49}, "Hf": {"coordination": 4.0, "bond_A": 2.05, "bader_charge_e": 2.31}, "Ca": {"coordination": 4.0, "bond_A": 2.263, "bader_charge_e": 1.43}, "N": {"coordination": 3.6, "bond_A": 1.93, "bader_charge_e": -2.33}}}, "r²SCAN": {"a_A": 3.261, "c_A": 5.087}, "PBEsol": {"a_A": 3.263, "c_A": 5.073}, "LDA": {"a_A": 3.238, "c_A": 5.024}, "gap_eV": {"r²SCAN+rVV10": 2.11, "r²SCAN": 2.13, "PBEsol": 1.76, "LDA": 1.72, "HSE06": 2.91}}, "layered hexagonal (held flat)": {"r²SCAN+rVV10": {"a_A": 3.426, "c_A": 4.348, "c_over_a": 1.269, "mean_u": 0.5, "least_and_most_buckling_of_a_column_A": [0.0, 0.0], "volume_per_cation_site_A3": 22.1, "by_element": {"Al": {"coordination": 4.3, "bond_A": 1.963, "bader_charge_e": 2.51}, "Hf": {"coordination": 4.7, "bond_A": 2.094, "bader_charge_e": 2.35}, "Ca": {"coordination": 4.9, "bond_A": 2.251, "bader_charge_e": 1.4}, "N": {"coordination": 4.2, "bond_A": 1.994, "bader_charge_e": -2.35}}}, "r²SCAN": {"a_A": 3.43, "c_A": 4.357}, "PBEsol": {"a_A": 3.435, "c_A": 4.339}, "LDA": {"a_A": 3.408, "c_A": 4.296}, "gap_eV": {"r²SCAN+rVV10": 1.78, "r²SCAN": 1.81, "PBEsol": 1.35, "LDA": 1.27, "HSE06": 2.61}, "last_filled_and_first_empty_levels'_shifts_from_the_wurtzite_phase_eV": {"HSE06": [0.42, 0.12]}}, "rock salt": {"search": "PET-MAD relaxed 51 starts, of which 51 kept this phase, and r²SCAN+rVV10 refined 2.", "r²SCAN+rVV10": {"a_A": 4.239, "volume_per_cation_site_A3": 19.05, "by_element": {"Al": {"coordination": 5.6, "bond_A": 2.057, "bader_charge_e": 2.52}, "Hf": {"coordination": 5.8, "bond_A": 2.161, "bader_charge_e": 2.4}, "Ca": {"coordination": 5.8, "bond_A": 2.268, "bader_charge_e": 1.38}, "N": {"coordination": 5.4, "bond_A": 2.085, "bader_charge_e": -2.36}}}, "r²SCAN": {"a_A": 4.247}, "PBEsol": {"a_A": 4.24}, "LDA": {"a_A": 4.204}, "gap_eV": {"r²SCAN+rVV10": 1.99, "r²SCAN": 2.06, "PBEsol": 1.55, "LDA": 1.48, "HSE06": 2.79}, "last_filled_and_first_empty_levels'_shifts_from_the_wurtzite_phase_eV": {"HSE06": [0.01, -0.12]}}, "zinc blende": {"search": "PET-MAD relaxed 51 starts, of which 51 kept this phase, and r²SCAN+rVV10 refined 2.", "r²SCAN+rVV10": {"a_A": 4.54, "volume_per_cation_site_A3": 23.4, "by_element": {"Al": {"coordination": 3.9, "bond_A": 1.911, "bader_charge_e": 2.48}, "Hf": {"coordination": 4.0, "bond_A": 2.038, "bader_charge_e": 2.28}, "Ca": {"coordination": 4.0, "bond_A": 2.258, "bader_charge_e": 1.42}, "N": {"coordination": 3.6, "bond_A": 1.934, "bader_charge_e": -2.32}}}, "r²SCAN": {"a_A": 4.548}, "PBEsol": {"a_A": 4.546}, "LDA": {"a_A": 4.508}, "gap_eV": {"r²SCAN+rVV10": 2.16, "r²SCAN": 2.2, "PBEsol": 1.76, "LDA": 1.75, "HSE06": 2.9}, "last_filled_and_first_empty_levels'_shifts_from_the_wurtzite_phase_eV": {"HSE06": [-0.3, -0.31]}}}, "r²SCAN+rVV10_structure_of_the_wurtzite_phase": {"cell_A": [[9.772, 0.0, 0.0], [0.0, 11.283, 0.0], [0.0, 0.0, 10.15]], "fractional_positions": {"Al": "0.9966 0.0016 0.9979; 0.1579 0.2543 0.0023; 0.9997 0.1615 0.2508; 0.1584 0.4100 0.2500; 0.9945 0.9996 0.5031; 0.1501 0.2566 0.5012; 0.9933 0.1691 0.7486; 0.1516 0.4152 0.7496; 0.9983 0.4987 0.9956; 0.9991 0.6714 0.2589; 0.1578 0.9257 0.2611; 0.9923 0.5009 0.5086; 0.1500 0.7549 0.5089; 0.9880 0.6642 0.7453; 0.1577 0.9152 0.7461; 0.3272 0.1745 0.2616; 0.5048 0.4091 0.2601; 0.5101 0.2494 0.4989; 0.3270 0.4920 0.0136; 0.5068 0.7426 0.9998; 0.5082 0.9273 0.2636; 0.5162 0.7526 0.5032; 0.5079 0.9037 0.7454; 0.8371 0.2485 0.9937; 0.6714 0.1576 0.2601; 0.6755 0.9960 0.5061; 0.8342 0.2445 0.5061; 0.6740 0.1651 0.7413; 0.8375 0.4150 0.7511; 0.6706 0.5009 0.9972; 0.8356 0.7507 0.9942; 0.8372 0.9241 0.2566; 0.6794 0.5017 0.5098; 0.8370 0.7543 0.5060; 0.6816 0.6694 0.7493; 0.8429 0.9150 0.7490", "Hf": "0.1504 0.7509 0.9923; 0.5045 0.2586 0.0068; 0.3300 0.6717 0.2370; 0.3244 0.4916 0.4859; 0.8396 0.4106 0.2457; 0.6742 0.6722 0.2443", "Ca": "0.3376 0.9986 0.9948; 0.3344 0.0005 0.4898; 0.3249 0.1622 0.7335; 0.5033 0.4167 0.7420; 0.3373 0.6776 0.7487; 0.6716 0.9962 0.9848", "N": "0.9990 0.0032 0.1897; 0.1563 0.2509 0.1931; 0.9951 0.1638 0.4385; 0.1374 0.4161 0.4325; 0.9990 0.0070 0.6901; 0.1310 0.2639 0.6834; 0.9982 0.1675 0.9414; 0.1613 0.4202 0.9462; 0.0092 0.5100 0.1869; 0.1514 0.7606 0.1971; 0.9939 0.6619 0.4445; 0.1349 0.9052 0.4395; 0.9943 0.5017 0.6956; 0.1341 0.7559 0.6938; 0.9826 0.6542 0.9358; 0.1441 0.9162 0.9342; 0.3323 0.0046 0.2340; 0.5066 0.2469 0.2124; 0.3271 0.2093 0.4440; 0.5216 0.4192 0.4469; 0.3333 0.9620 0.7101; 0.5239 0.2347 0.6751; 0.3255 0.1958 0.9571; 0.4987 0.4343 0.9692; 0.3318 0.4846 0.2133; 0.5038 0.7642 0.1914; 0.3312 0.6784 0.4460; 0.5318 0.9039 0.4416; 0.3014 0.4894 0.6754; 0.5357 0.7481 0.6801; 0.3343 0.6577 0.9942; 0.5036 0.8820 0.9247; 0.6714 0.0000 0.2103; 0.8333 0.2377 0.1873; 0.6748 0.1631 0.4443; 0.8344 0.4128 0.4466; 0.6776 0.9974 0.6983; 0.8342 0.2522 0.6921; 0.6762 0.1892 0.9267; 0.8354 0.4153 0.9511; 0.6622 0.4948 0.1910; 0.8478 0.7584 0.1888; 0.6781 0.6622 0.4423; 0.8364 0.9149 0.4453; 0.6980 0.5130 0.6914; 0.8364 0.7531 0.6913; 0.6734 0.6622 0.9528; 0.8603 0.9015 0.9331"}}, "run_times": ["one phase's search with PET-MAD, and its r²SCAN+rVV10 relaxations in our DFT code, 6 runs (96 atoms): 91 to 558 s each on 8 vCPUs (AMD EPYC, Intel Xeon).", "one route's r²SCAN+rVV10 relaxations and elastic bands in our DFT code, with starts and steps from PET-MAD (96 atoms): 1,809 s on 8 vCPUs (Intel Xeon).", "r²SCAN+rVV10 single points in our DFT code, with a search for lower electronic states and Bader charges (96 atoms): 1,023 s on 8 vCPUs (Intel Xeon).", "the phases, bands and saddle relaxed again in r²SCAN, in our DFT code, with steps from PET-MAD (96 atoms): 598 s on 8 vCPUs (Intel Xeon).", "r²SCAN single points in our DFT code, with a search for lower electronic states (96 atoms): 479 s on 8 vCPUs (Intel Xeon).", "the phases, bands and saddle relaxed again in PBEsol, in our DFT code, with steps from PET-MAD (96 atoms): 576 s on 8 vCPUs (Intel Xeon).", "PBEsol single points in our DFT code, with a search for lower electronic states (96 atoms): 171 s on 8 vCPUs (Intel Xeon).", "the phases, bands and saddle relaxed again in LDA, in our DFT code, with steps from PET-MAD (96 atoms): 553 s on 8 vCPUs (Intel Xeon).", "LDA single points in our DFT code, with a search for lower electronic states (96 atoms): 72 s on 8 vCPUs (AMD EPYC).", "HSE06 single points in our DFT code, with a search for lower electronic states (96 atoms): 1,389 s on 16 vCPUs (Intel Xeon)."]}